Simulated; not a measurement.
{"formula": "LaY2MgN", "space_group": "P4/mmm", "property": "electric field gradients and quadrupole couplings", "method": {"name": "r²SCAN", "program": "dft", "known_error": "In our tests on 74 crystals, 83 quadrupole couplings of various elements lay typically 10% from the measured ones, and within 25% four times in five, though small ones can be far off."}, "notes": ["The gradients are for atoms at rest. Vzz is the tensor's principal value of largest size. A coupling is the size of eQVzz/h, for the isotope's tabulated quadrupole moment Q (Stone, IAEA, INDC(NDS)-0833, 2021)."], "caution": "Some of these results are doubtful; see the notes after them.", "structure": {"cell": {"a": 4.888, "c": 5.186}, "sites": [["La", "1a", 0, 0, 0], ["Y", "2e", 0, 0.5, 0.5], ["Mg", "1c", 0.5, 0.5, 0], ["N", "1b", 0, 0, 0.5]], "relaxed_in": "r²SCAN", "starting_structure": "a calculated one from the Alexandria database"}, "values": {"sites": {"La": {"Vzz_1e21_V_per_m2": -22.3, "asymmetry": 0.0, "isotope": "139La", "quadrupole_coupling_size_MHz": 111, "highest_NQR_line_MHz": 23.8}, "Y": {"Vzz_1e21_V_per_m2": -15.7, "asymmetry": 0.23}, "Mg": {"Vzz_1e21_V_per_m2": -0.42, "asymmetry": 0.0, "isotope": "25Mg", "quadrupole_coupling_size_MHz": 2.03, "highest_NQR_line_MHz": 0.61}, "N": {"Vzz_1e21_V_per_m2": -0.87, "asymmetry": 0.0, "Vzz_axis": "along c (towards a neighbouring La)", "isotope": "14N", "quadrupole_coupling_size_MHz": 0.429, "highest_NQR_line_MHz": 0.322}}}, "ground_state": {"method": "r²SCAN", "program": "dft", "energy_above_hull_meV_per_atom": 73, "magnetic_order": "none"}, "notes_on_the_results": {"notes": ["By Löwdin's projections, N's p orbital along the axis of Vzz holds 1.41 electrons, and the two across it 1.41 each on average. These counts move charge from anions to cations, so they compare only between sites with like neighbours, and to about 0.03 electron. In our tests an imbalance of under 0.2 electron followed the gradient poorly.", "At La, Y and Mg, a coarser mesh of k-points may change the gradient by up to a quarter, or by 0.04 × 10²¹ V/m² where it is small."]}, "run_times": {"this_property": ["r²SCAN single point with electric field gradients, 2 runs (5 atoms): 20 s (1,452 k-points) and 41 s (3,136 k-points) on 4 vCPUs (Intel Xeon).", "r²SCAN single point (5 atoms, 686 k-points): 17 s on 4 vCPUs (Intel Xeon).", "Together these used 5.2 vCPU-minutes."]}}